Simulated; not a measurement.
{"material": "Hf0.5Zr0.5O2 with Y on 6.25% of the cation sites and Ta on 6.25% of the cation sites, as a (001) film at +2% biaxial strain", "series": ["Hf0.5Zr0.5O2 with 2 Y on cation sites and 2 Ta on cation sites, in a cell of 32 formula units, as a (001) film: the strain changes", "Fluorite oxides with 2 Y on cation sites and 2 Ta on cation sites, in a cell of 32 formula units, as a (001) film at +2% strain: the host changes", "Hf0.5Zr0.5O2 with 2 X on cation sites and 2 Ta on cation sites, in a cell of 32 formula units, as a (001) film at +2% strain: the element X changes"], "method": "Plane-wave PAW DFT in our DFT code, with static nuclei, in a neutral periodic cell of 32 formula units, Hf14Zr14Y2Ta2O64. Structures were searched with the learned potential PET-MAD, which also proposed the steps, and relaxed on r²SCAN+rVV10's forces at the k-point (¼, ¼, ¼). Values in r²SCAN, PBEsol and LDA are each relaxed again in that functional, on its own lattice, and HSE06's are single points on the r²SCAN+rVV10 structures. Energies, gaps and charges are taken on four k-points that include Γ, after a search for lower electronic states, which also tries spin in the main method, and in the others if the gap is narrow. A gap is between the last filled and the first empty level there, a defect's included. The smooth cutoff is centred at 570 eV, or 510 eV in HSE06. The film is a bulk cell with no surfaces, whose plane is held at this strain from the same composition's stress-free polar phase (positive is tensile). It can stretch and shear out of that plane. The polar phase's long axis is a, its polar and spacer layers alternate along b, and its polar axis is c. Space groups are those of the pure oxides. The starting state was tested for a plateau by relaxing its atoms further, towards 0.001 eV/Å, and then its cell if they moved, and any fall of over 0.5 meV per formula unit was kept. The reversed states and any minimum on a route weren't tested so. The cations are in one fixed quasi-random arrangement. Coordinations are Hoppe's effective ones, with their weighted bond lengths. The dopants' and vacancies' sites aren't searched again in the reversed state, so it can differ in energy. Uniform reversal is a climbing elastic band on which the rows of anions along c are held in step, as is the ions' net shift along a and b. The atoms are otherwise free. A barrier is its top over the starting state. That top wasn't tested for a second unstable direction, so a lower way may lie beside it. The polarisation is half the charge that a reversal moves along c, by Berry phases. Those phases, and the images' and the reversed state's energies, are at (¼, ¼, ¼). The steepest slope is the field along c at which the band's own path would run downhill throughout. Nothing is relaxed in a field, so it only estimates the intrinsic coercive field. Real films switch by nuclei and moving walls, at lower fields. The free path holds no atoms, and its barrier depends on the cell's size. It was searched with PET-MAD, on which its way between the saddles rests. The other methods have only the saddle that is highest in the main one.", "known_errors": ["The checks against measurements give mean differences, for r²SCAN+rVV10 unless another method is named. Our marks were set beforehand. A value's is in brackets, and changes between compositions or stresses have to be within 50% of their size, with 80% going the right way.", "The polarisation by the tetragonal route, against spontaneous ones inferred from Y-doped HfO2 films: 12% off on 3 values (mark 20%). This met our marks.", "That polarisation, against √3 times the remanent one of (111) HfO2 films with Ce, Y or Zr: 2.1 times as large on 5 values (mark 20%); the changes are 46% off; 2 of 2 go the right way. This missed our marks. A remanent value counts only the part of a film that is polar and switches.", "The steepest slope of a uniform reversal's energy against its polarisation, on the route where it's least, against the coercive fields along c of (111) HfO2 films with Ce, Y or Zr: 7.7 times as large on 5 values (mark 50%). This missed our marks. Films switch by nuclei and moving walls.", "Barriers have no measured values. Other dopants weren't checked, nor the effects of vacancies or strain.", "VASP's r²SCAN+rVV10 differs by 4% on 22 barriers (of 74 meV per formula unit on average).", "In undoped crystals, on 24 barriers (of 106 meV per formula unit on average), the differences from the RPA are 5% for r²SCAN+rVV10, 7% for r²SCAN, 5% for PBEsol, 9% for LDA and 12% for HSE06.", "The free path is searched twice, the second time harder, and the lower sound one is kept. ", "Our DFT code warns that the Berry phases' mesh is coarse, but 2×2×4 k-points changed 15 polarisations by 0.3% at most.", "Another quasi-random arrangement of the dopants changed 48 uniform barriers by 11% on average, and 37 meV per formula unit at most."], "doubts": ["Some of these results are doubtful; see the notes after them."], "starting_state": {"r²SCAN+rVV10": {"a_b_c_A": [5.361, 5.151, 5.017], "angles_deg": [89.7, 90.0, 90.0], "volume_per_cation_site_A3": 34.63, "by_element": {"Y": {"coordination": 6.7, "bond_A": 2.279, "bader_charge_e": 2.26}, "Hf": {"coordination": 6.5, "bond_A": 2.14, "bader_charge_e": 2.73}, "Zr": {"coordination": 6.6, "bond_A": 2.157, "bader_charge_e": 2.69}, "Ta": {"coordination": 6.2, "bond_A": 2.043, "bader_charge_e": 3.03}, "O": {"coordination": 3.3, "bond_A": 2.145, "bader_charge_e": -1.35}}, "mean_anion_shifts_from_fluorite_A": {"tetragonal_along_a": 0.378, "polar_along_c": 0.258, "antipolar_along_c": 0.262}, "mean_stress_in_the_plane_GPa": 8.0}, "gap_eV": {"r²SCAN+rVV10": 4.18, "HSE06": 5.32}}, "uniform_reversal": {"by the tetragonal structure": {"motion": "The threefold oxygens go back through their fluorite sites, and the same layers end polar.", "barrier_meV_per_formula_unit": null, "polarisation_uC_per_cm2": {"r²SCAN+rVV10": 44.7, "r²SCAN": 41.2, "PBEsol": 45.7, "LDA": 49.6}, "reversed_state's_energy_meV_per_formula_unit": {"r²SCAN+rVV10": -4.4, "r²SCAN": -4.6, "PBEsol": -4.0, "LDA": -4.1}, "no_field": "The r²SCAN+rVV10 band left this route.", "r²SCAN+rVV10": {"tetragonal_minimum": "none, so the band may pass by other structures", "note": "A structure on the way lies below both polar states, so they're only metastable against it.", "anions'_mean_travel_against_the_cations_A": 0.515, "effective_charge_of_an_anion_over_that_travel_e": -1.88, "images": {"charge_switched_uC_per_cm2": [0.0, 4.8, 9.6, 13.8, 18.4, 24.6, 30.8, 36.6, 40.9, 44.3, 44.5, 44.9, 44.9, 44.5, 44.4, 44.8, 45.4, 45.9, 45.5, 51.6, 57.1, 62.9, 68.8, 74.2, 78.8, 84.3, 89.4], "energy_meV_per_formula_unit": [0.0, 6.5, 12.4, 10.1, 5.9, 4.9, -4.3, -25.6, -48.9, -45.8, -23.6, -0.1, 16.7, 25.0, 28.0, 24.6, 9.7, -15.4, -41.2, -34.1, -10.5, 3.0, 5.1, 7.4, 8.8, 1.8, -4.4], "largest_force_left_eV_per_A": 0.07}}, "top": {"r²SCAN+rVV10": {"a_b_c_A": [5.361, 5.151, 5.06], "angles_deg": [89.8, 95.5, 90.0], "volume_per_cation_site_A3": 34.77, "by_element": {"Y": {"coordination": 7.3, "bond_A": 2.314, "bader_charge_e": 2.27}, "Hf": {"coordination": 6.0, "bond_A": 2.108, "bader_charge_e": 2.73}, "Zr": {"coordination": 6.2, "bond_A": 2.136, "bader_charge_e": 2.69}, "Ta": {"coordination": 5.0, "bond_A": 1.967, "bader_charge_e": 3.0}, "O": {"coordination": 3.0, "bond_A": 2.12, "bader_charge_e": -1.35}}, "mean_anion_shifts_from_fluorite_A": {"tetragonal_along_a": 0.345, "polar_along_c": 0.004, "antipolar_along_c": -0.027}, "mean_stress_in_the_plane_GPa": 3.9}, "gap_eV": {"r²SCAN+rVV10": 4.48, "HSE06": 5.62}}}, "with the layers changing roles": {"motion": "The spacer layers turn polar as the polar ones turn into spacers. Halfway is the Pbcn structure, or the tetragonal one where the antipolar shift vanishes.", "barrier_meV_per_formula_unit": {"r²SCAN+rVV10": 12.3, "r²SCAN": 4.6, "PBEsol": 11.5, "LDA": 22.3, "HSE06": 2.6}, "HSE06_along_the_band": {"about": "The r²SCAN+rVV10 top is image 2, where the start is 0. HSE06 was run on each inner image whose r²SCAN+rVV10 energy over the start is positive and exceeds 80% of HSE06's at that top, and its highest counts as its top. Its own path wasn't relaxed.", "energy_by_image_meV_per_formula_unit": {"1": 1.9, "2": 2.6, "3": -5.4, "4": -14.5, "12": 1.4, "13": 0.0}}, "polarisation_uC_per_cm2": {"r²SCAN+rVV10": 45.0, "r²SCAN": 41.9, "PBEsol": 45.9, "LDA": 49.8}, "steepest_slope_as_a_field_there_and_back_MV_per_cm": {"r²SCAN+rVV10": [25.6, 23.2], "r²SCAN": [27.1, 23.8], "PBEsol": [28.7, 26.0], "LDA": [29.9, 29.0]}, "reversed_state's_energy_meV_per_formula_unit": {"r²SCAN+rVV10": -2.5, "r²SCAN": -2.4, "PBEsol": -2.5, "LDA": -2.4}, "antipolar_shift_near_halfway_A": {"r²SCAN+rVV10": 0.27, "r²SCAN": 0.27, "PBEsol": 0.27, "LDA": 0.28}, "r²SCAN+rVV10": {"note": "A structure on the way lies below both polar states, so they're only metastable against it.", "anions'_mean_travel_against_the_cations_A": 0.518, "effective_charge_of_an_anion_over_that_travel_e": -1.88, "images": {"charge_switched_uC_per_cm2": [0.0, 5.8, 10.2, 16.7, 25.7, 33.7, 39.9, 45.3, 49.3, 57.6, 67.4, 72.2, 79.0, 84.4, 89.9], "energy_meV_per_formula_unit": [0.0, 7.5, 12.4, 6.9, 4.4, -13.9, -43.4, -58.7, -36.2, -15.7, -16.1, -1.0, 9.4, 4.1, -2.5], "largest_force_left_eV_per_A": 0.08}}, "top": {"r²SCAN+rVV10": {"a_b_c_A": [5.361, 5.151, 5.056], "angles_deg": [89.6, 92.3, 90.0], "volume_per_cation_site_A3": 34.88, "by_element": {"Y": {"coordination": 6.8, "bond_A": 2.274, "bader_charge_e": 2.26}, "Hf": {"coordination": 6.2, "bond_A": 2.115, "bader_charge_e": 2.73}, "Zr": {"coordination": 6.4, "bond_A": 2.144, "bader_charge_e": 2.69}, "Ta": {"coordination": 5.7, "bond_A": 2.007, "bader_charge_e": 3.02}, "O": {"coordination": 3.2, "bond_A": 2.127, "bader_charge_e": -1.35}}, "mean_anion_shifts_from_fluorite_A": {"tetragonal_along_a": 0.402, "polar_along_c": 0.202, "antipolar_along_c": 0.264}, "mean_stress_in_the_plane_GPa": 4.7}, "gap_eV": {"r²SCAN+rVV10": 4.28, "HSE06": 5.43}}}, "across the cation planes": {"motion": "The threefold oxygens go on through a plane of cations, by the Pbcm structure. That moves charge the opposite way to the other two routes.", "barrier_meV_per_formula_unit": {"r²SCAN+rVV10": 152.5, "r²SCAN": 172.7, "PBEsol": 154.6, "LDA": 141.9, "HSE06": 192.1}, "polarisation_uC_per_cm2": {"r²SCAN+rVV10": 70.9, "r²SCAN": 73.7, "PBEsol": 70.4, "LDA": 68.4}, "steepest_slope_as_a_field_there_and_back_MV_per_cm": {"r²SCAN+rVV10": [15.2, 15.2], "r²SCAN": [16.5, 16.4], "PBEsol": [15.7, 15.5], "LDA": [15.1, 15.3]}, "reversed_state's_energy_meV_per_formula_unit": {"r²SCAN+rVV10": 0.3, "r²SCAN": 0.6, "PBEsol": 0.2, "LDA": 0.0}, "r²SCAN+rVV10": {"anions'_mean_travel_against_the_cations_A": 0.735, "effective_charge_of_an_anion_over_that_travel_e": -2.09, "images": {"charge_switched_uC_per_cm2": [0.0, 8.5, 19.0, 33.2, 51.0, 70.9, 90.9, 108.7, 123.0, 133.5, 141.9], "energy_meV_per_formula_unit": [0.0, 8.6, 36.3, 82.6, 131.4, 152.3, 131.6, 83.9, 37.3, 9.2, 0.3], "largest_force_left_eV_per_A": 0.04}}, "top": {"r²SCAN+rVV10": {"a_b_c_A": [5.361, 5.151, 4.846], "angles_deg": [90.1, 90.0, 90.0], "volume_per_cation_site_A3": 33.45, "by_element": {"Y": {"coordination": 6.9, "bond_A": 2.299, "bader_charge_e": 2.25}, "Hf": {"coordination": 6.5, "bond_A": 2.15, "bader_charge_e": 2.73}, "Zr": {"coordination": 6.4, "bond_A": 2.159, "bader_charge_e": 2.68}, "Ta": {"coordination": 5.8, "bond_A": 2.017, "bader_charge_e": 3.01}, "O": {"coordination": 3.1, "bond_A": 2.139, "bader_charge_e": -1.35}}, "mean_anion_shifts_from_fluorite_A": {"tetragonal_along_a": 0.37, "polar_along_c": 0.604, "antipolar_along_c": 0.604}, "mean_stress_in_the_plane_GPa": 9.4}, "gap_eV": {"r²SCAN+rVV10": 3.88, "HSE06": 5.0}}}}, "easiest_uniform_route": {"r²SCAN+rVV10": "with the layers changing roles", "r²SCAN": "with the layers changing roles", "PBEsol": "with the layers changing roles", "LDA": "with the layers changing roles", "HSE06": "with the layers changing roles"}, "lowest_free_path_found": {"search": "PET-MAD relaxed 14 paths, towards 3 reversed states. The one that was kept, by its r²SCAN+rVV10 top, began as the route with the layers changing roles, taken as a moving front. It has 2 high summits in PET-MAD, of which r²SCAN+rVV10 refined 1.", "barrier_meV_per_formula_unit": {"r²SCAN+rVV10": 10.7, "r²SCAN": 3.2, "PBEsol": 9.9, "LDA": 20.4, "HSE06": 1.0}, "note": "Its rows of oxygen are in step at its top, as at a saddle of uniform reversal, though a single atom can lead the motion there.", "PET-MAD": {"deepest_well_on_the_way_under_both_polar_states_meV_per_formula_unit": 64}, "r²SCAN+rVV10": {"barrier_eV_per_cell": 0.34, "rows_of_oxygen_at_the_top": {"under a fifth of the way": 15, "on their way": 1, "over four fifths of the way": 0}}, "top": {"r²SCAN+rVV10": {"a_b_c_A": [5.361, 5.151, 5.058], "angles_deg": [89.6, 92.4, 90.0], "volume_per_cation_site_A3": 34.89, "by_element": {"Y": {"coordination": 6.8, "bond_A": 2.276, "bader_charge_e": 2.26}, "Hf": {"coordination": 6.2, "bond_A": 2.115, "bader_charge_e": 2.73}, "Zr": {"coordination": 6.4, "bond_A": 2.145, "bader_charge_e": 2.69}, "Ta": {"coordination": 5.8, "bond_A": 2.008, "bader_charge_e": 3.03}, "O": {"coordination": 3.2, "bond_A": 2.128, "bader_charge_e": -1.35}}, "mean_anion_shifts_from_fluorite_A": {"tetragonal_along_a": 0.404, "polar_along_c": 0.202, "antipolar_along_c": 0.267}, "mean_stress_in_the_plane_GPa": 4.7}, "gap_eV": {"r²SCAN+rVV10": 4.28, "HSE06": 5.42}}}, "changes": {"from": "Hf0.5Zr0.5O2 with Y on 6.25% of the cation sites and Ta on 6.25% of the cation sites, as a (001) film at 0% biaxial strain", "the barrier to uniform reversal with the layers changing roles, in meV per formula unit": "Not compared, as the two cases' bands pass by different structures halfway.", "the barrier to uniform reversal across the cation planes, in meV per formula unit": {"r²SCAN+rVV10": 5.6, "r²SCAN": 12.7, "PBEsol": 4.5, "LDA": -4.9, "HSE06": 13.6, "methods_agree_on_the_sign": "no"}, "the barrier on the lowest free path found, in meV per formula unit": {"r²SCAN+rVV10": -26.1, "r²SCAN": -34.1, "PBEsol": -23.6, "LDA": -15.5, "HSE06": -38.7, "methods_agree_on_the_sign": "yes", "note": "The two paths lead to different reversed states, by different routes, which the methods can rank differently. The two paths differ in kind, as only one has its rows in step at its top."}, "the polarisation that reverses by the tetragonal structure, in μC/cm²": {"r²SCAN+rVV10": -8.2, "r²SCAN": -9.6, "PBEsol": -7.8, "LDA": -6.1, "methods_agree_on_the_sign": "yes"}, "the polarisation that reverses across the cation planes, in μC/cm²": {"r²SCAN+rVV10": 3.3, "r²SCAN": 4.7, "PBEsol": 3.1, "LDA": 1.3, "methods_agree_on_the_sign": "yes"}}, "r²SCAN+rVV10_structure_at_the_top_with_the_layers_changing_roles": {"cell_A": [[10.721, 0.0, 0.0], [0.0, 10.303, 0.0], [-0.406, 0.066, 10.104]], "fractional_positions": {"Y": "0.0115 0.0094 0.9967; 0.5098 0.5037 0.4966", "Hf": "0.0222 0.0125 0.5066; 0.9849 0.2562 0.7627; 0.0096 0.5099 0.4989; 0.9819 0.7598 0.2681; 0.2729 0.2329 0.5013; 0.2613 0.7404 0.4971; 0.4844 0.2422 0.2512; 0.4810 0.2556 0.7636; 0.5225 0.5128 0.0061; 0.4883 0.7596 0.2629; 0.7376 0.9934 0.7667; 0.7626 0.2436 0.9978; 0.7723 0.2355 0.5072; 0.7740 0.7402 0.0054", "Zr": "0.9814 0.2416 0.2518; 0.0188 0.5136 0.0033; 0.9794 0.7435 0.7497; 0.2315 0.0077 0.2487; 0.2392 0.9942 0.7599; 0.2601 0.2410 0.9941; 0.2327 0.5078 0.7513; 0.2752 0.7392 0.0045; 0.5130 0.0116 0.9970; 0.5198 0.0102 0.5017; 0.7339 0.0126 0.2484; 0.7365 0.4933 0.2640; 0.7321 0.5057 0.7498; 0.7591 0.7412 0.4967", "Ta": "0.2275 0.4914 0.2642; 0.4830 0.7406 0.7488", "O": "0.1381 0.1501 0.1279; 0.1136 0.1429 0.3770; 0.1651 0.1184 0.6182; 0.1188 0.1482 0.8665; 0.0655 0.4104 0.1852; 0.1757 0.4034 0.4256; 0.0664 0.4058 0.6694; 0.1735 0.4052 0.9187; 0.1755 0.6127 0.1239; 0.1067 0.6356 0.3704; 0.1377 0.6385 0.6207; 0.1109 0.6445 0.8769; 0.0720 0.9022 0.1812; 0.1740 0.8994 0.4232; 0.0666 0.9030 0.6789; 0.1849 0.9006 0.9279; 0.3857 0.1183 0.1218; 0.3637 0.0971 0.3753; 0.4126 0.1260 0.6213; 0.3622 0.1121 0.8722; 0.3115 0.3594 0.1746; 0.4179 0.3329 0.4134; 0.3167 0.3494 0.6719; 0.4242 0.3491 0.9315; 0.4250 0.6378 0.1193; 0.3462 0.6078 0.3647; 0.3874 0.6189 0.6321; 0.3646 0.6088 0.8763; 0.3216 0.8518 0.1735; 0.4256 0.8394 0.4333; 0.3196 0.8405 0.6714; 0.4300 0.8472 0.9066; 0.6345 0.1454 0.1216; 0.6119 0.1420 0.3738; 0.6651 0.1123 0.6193; 0.6088 0.1399 0.8710; 0.5626 0.4041 0.1789; 0.6800 0.3945 0.4278; 0.5716 0.3999 0.6816; 0.6747 0.4055 0.9235; 0.6708 0.6153 0.1144; 0.6149 0.6438 0.3666; 0.6340 0.6474 0.6301; 0.6045 0.6510 0.8731; 0.5665 0.9104 0.1721; 0.6705 0.9015 0.4173; 0.5621 0.8932 0.6832; 0.6769 0.9074 0.9368; 0.8784 0.1148 0.1287; 0.8635 0.1075 0.3789; 0.9168 0.1289 0.6226; 0.8545 0.1198 0.8677; 0.8184 0.3481 0.1684; 0.9249 0.3495 0.4196; 0.8173 0.3465 0.6772; 0.9283 0.3461 0.9333; 0.9220 0.6380 0.1194; 0.8612 0.6121 0.3734; 0.8851 0.6076 0.6230; 0.8590 0.6035 0.8778; 0.8161 0.8483 0.1793; 0.9246 0.8484 0.4362; 0.8125 0.8456 0.6695; 0.9138 0.8442 0.9084"}}, "notes_on_the_results": {"doubts": ["In r²SCAN+rVV10 the band by the tetragonal structure falls into another phase, and has its top between two forms of that, so its top (28.2 meV per formula unit) isn't counted as this route's barrier, and nor are the other methods'.", "In r²SCAN+rVV10 the band with the layers changing roles passes through a structure 56 meV per formula unit below both polar states. The barrier that is given counts from the start, and the climb out of that structure is larger.", "In PET-MAD the free path passes through a structure 64 meV per formula unit below both polar states. The barrier that is given counts from the start, and the climb out of that structure is larger.", "On the free path HSE06 has only a point at the r²SCAN+rVV10 top, and is much lower there. Its own top may lie elsewhere on that path and be higher."]}, "run_times": ["tighter r²SCAN+rVV10 relaxations of the phases in our DFT code, 5 runs (96 atoms): 62 to 110 s each on 8 vCPUs (AMD EPYC, AMD EPYC 9755).", "one route's r²SCAN+rVV10 relaxations and elastic bands in our DFT code, with starts and steps from PET-MAD, 3 runs (96 atoms): 700 to 4,244 s each on 8 vCPUs (AMD EPYC 9755, Intel Xeon 6975P-C).", "a search for paths with PET-MAD, and its r²SCAN+rVV10 saddles in our DFT code, 2 runs (96 atoms): 916 to 2,317 s each on 16 vCPUs (AMD EPYC 9755, Intel Xeon 6975P-C).", "r²SCAN+rVV10 single points in our DFT code, with a search for lower electronic states and Bader charges (96 atoms): 2,136 s on 8 vCPUs (AMD EPYC 9755).", "the phases, bands and saddle relaxed again in r²SCAN, in our DFT code, with steps from PET-MAD (96 atoms): 2,818 s on 8 vCPUs (AMD EPYC 9755).", "tighter r²SCAN relaxations of the phases in our DFT code (96 atoms): 333 s on 8 vCPUs (AMD EPYC 9755).", "r²SCAN single points in our DFT code, with a search for lower electronic states (96 atoms): 815 s on 8 vCPUs (AMD EPYC 9755).", "the phases, bands and saddle relaxed again in PBEsol, in our DFT code, with steps from PET-MAD (96 atoms): 1,849 s on 8 vCPUs (AMD EPYC 9755).", "tighter PBEsol relaxations of the phases in our DFT code (96 atoms): 264 s on 8 vCPUs (AMD EPYC 9755).", "PBEsol single points in our DFT code, with a search for lower electronic states (96 atoms): 225 s on 8 vCPUs (AMD EPYC 9755).", "the phases, bands and saddle relaxed again in LDA, in our DFT code, with steps from PET-MAD (96 atoms): 2,465 s on 8 vCPUs (AMD EPYC 9755).", "tighter LDA relaxations of the phases in our DFT code (96 atoms): 191 s on 8 vCPUs (AMD EPYC 9755).", "LDA single points in our DFT code, with a search for lower electronic states (96 atoms): 179 s on 8 vCPUs (AMD EPYC 9755).", "HSE06 single points in our DFT code, with a search for lower electronic states, 2 runs (96 atoms): 55 to 70 s each on one H100.", "r²SCAN+rVV10 single points in our DFT code, with a search for lower electronic states and Berry phases (96 atoms): 3,917 s on 8 vCPUs (AMD EPYC 9755).", "r²SCAN single points in our DFT code, with a search for lower electronic states and Berry phases (96 atoms): 3,343 s on 8 vCPUs (AMD EPYC 9755).", "PBEsol single points in our DFT code, with a search for lower electronic states and Berry phases (96 atoms): 1,217 s on 8 vCPUs (AMD EPYC 9755).", "LDA single points in our DFT code, with a search for lower electronic states and Berry phases (96 atoms): 843 s on 8 vCPUs (AMD EPYC 9755)."]}